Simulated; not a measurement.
{"formula": "ZrNi", "space_group": "Cmcm", "property": "sound speeds, the Debye temperature, and rough estimates of the thermal conductivity", "method": {"name": "Christoffel's equation for sound, starting from the crystal as relaxed in r²SCAN", "program": "VASP 6.6.1", "run_in": "r²SCAN", "by_quantity": ["Debye temperature, longitudinal speed of sound, transverse speed of sound: r²SCAN, from the elastic constants"], "in_general": "The elastic constants, from strained cells in the ground state's own method, give the speeds and the Debye temperature. Cahill's model gives the conductivity of a glass, and Slack's formula a rough one for the crystal, with no scattering calculated and the anharmonicity guessed from Poisson's ratio. In our test on 51 measured crystals, with r²SCAN's elastic constants, Slack's was typically off by a factor of 2.6, either way. The ground state's own program gives the stresses. Our own scripts fit the elastic constants to them, and apply the published formulas."}, "values": {"longitudinal_sound_speed_of_a_polycrystal_in_km/s": 5.14, "shear_sound_speed_of_a_polycrystal_in_km/s": 2.27, "Debye_mean_of_the_sound_speeds_in_km/s": 2.51, "highest_sound_speed_in_any_direction_in_km/s": 5.85, "lowest_sound_speed_in_any_direction_in_km/s": 1.06, "acoustic_impedance_of_a_polycrystal_in_MRayl": 38.7, "Debye_temperature_from_the_elastic_constants_in_K": 293, "least_lattice_thermal_conductivity_at_300_K_by_Cahill's_model_in_W/(m_K)": 0.75, "lattice_thermal_conductivity_at_300_K_by_Slack's_formula_in_W/(m_K)": null}, "structure": {"cell": {"a": 3.266, "b": 10.024, "c": 4.042}, "sites": [["Zr", "4c", 0, 0.1381, 0.25], ["Ni", "4c", 0, 0.417, 0.25]], "relaxed_in": "r²SCAN", "starting_structure": "a measured one from the Crystallography Open Database"}, "notes_on_the_results": {"notes": ["Sound, from the elastic constants by VASP's r²SCAN: in a polycrystal 5.14 km/s lengthwise and 2.27 in shear, from a bulk modulus of 147 GPa, a shear modulus of 38.9 GPa and a density of 7.53 g/cm³. Its acoustic impedance is 38.7 MRayl.", "The three waves' speeds in km/s are 5.11, 3.04 and 1.06 along a; 5.27, 3.48 and 1.06 along b; 5.33, 3.48 and 3.04 along c. Over all directions they range from 1.06 to 5.85.", "Debye temperature: 293 K, from a mean speed of 2.51 km/s, which is over the single crystal's directions and weights the slowest waves most.", "Cahill's model gives 0.75 W/(m K) at 300 K for the conductivity that its lattice would have as a glass, which is roughly the least that it could have.", "In r²SCAN it is a metal, whose electrons carry and scatter heat, so Slack's estimate is left out."]}, "run_times": {"this_calculation": ["The learned potential PET-OMat, finite-difference Hessian to precondition DFT's relaxation, 6 runs (4 atoms): 8 to 11 s each on 4 vCPUs (Intel Xeon), summing to 57 s.", "VASP, r²SCAN relaxation in a fixed cell for the elastic constants, 6 runs (4 atoms, 9,522 k-points, 3 steps): 81 min to 1.8 h each on 32 vCPUs, summing to 9.2 h.", "Together these used 295 vCPU-hours."]}}